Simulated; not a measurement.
{"formula": "C24H24Cl2N8O4Pt", "space_group": "P-1", "property": "Bader charges", "method": {"name": "r²SCAN+rVV10, with Bader's analysis of the density", "program": "our DFT code", "known_error": "In our tests on over 100 crystals, our DFT code's and VASP's mean charges of an element differed by 0.01 e in the median, and by about 0.3 e at most, in perchlorates, where our DFT code's match a calculation with all the electrons."}, "notes": ["Sites are numbered by element in the order of the structure's list, and are given only where an element's atoms differ by 0.05 e or more.", "A Bader charge is not an oxidation state: in a salt it's usually smaller, and in an alloy it also counts how the atoms share the space.", "Our own script averages the atoms' charges, and gives any maximum of the density on a bond between two like atoms of a non-metal or metalloid to those atoms.", "The values leave out spin–orbit coupling.", "The remaining notes are on the crystal's structure and ground state.", "In a crystal of molecules, the gap in r²SCAN+rVV10 was typically 35 to 45% narrower than by G₀W₀ in our tests.", "With spin–orbit coupling a gap in r²SCAN+rVV10 is usually too narrow, so it needn't be nearer the real one than the gap without."], "structure": {"cell": {"a": 8.042, "b": 8.489, "c": 9.964, "alpha": 85.53, "beta": 88.82, "gamma": 71.65}, "sites": [["Pt", "1a", 0, 0, 0], ["C", "2i", 0.0234, 0.4777, 0.2075], ["C", "2i", 0.0905, 0.1901, 0.5485], ["C", "2i", 0.0721, 0.8201, 0.4092], ["C", "2i", 0.0887, 0.88, 0.2781], ["C", "2i", 0.1267, 0.6575, 0.9238], ["C", "2i", 0.1286, 0.5212, 0.8556], ["C", "2i", 0.1701, 0.2129, 0.1236], ["C", "2i", 0.1763, 0.3454, 0.1942], ["C", "2i", 0.2016, 0.0896, 0.7708], ["C", "2i", 0.2282, 0.1446, 0.6399], ["C", "2i", 0.2256, 0.7654, 0.5034], ["C", "2i", 0.3374, 0.3425, 0.2682], ["O", "2i", 0.2007, 0.7571, 0.6263], ["O", "2i", 0.3189, 0.4005, 0.3801], ["N", "2i", 0.0188, 0.2107, 0.0697], ["N", "2i", 0.0449, 0.0773, 0.81], ["N", "2i", 0.3849, 0.7301, 0.4478], ["N", "2i", 0.4917, 0.2735, 0.2111], ["H", "2i", 0.0267, 0.577, 0.2682], ["H", "2i", 0.1059, 0.237, 0.4464], ["H", "2i", 0.2115, 0.8903, 0.238], ["H", "2i", 0.2425, 0.6666, 0.9728], ["H", "2i", 0.2501, 0.4192, 0.8509], ["H", "2i", 0.2834, 0.1036, 0.1125], ["H", "2i", 0.3045, 0.0574, 0.8462], ["H", "2i", 0.3561, 0.1529, 0.6121], ["H", "2i", 0.4022, 0.719, 0.3474], ["H", "2i", 0.3975, 0.7296, 0.7384], ["H", "2i", 0.4917, 0.6761, 0.5094], ["H", "2i", 0.5004, 0.2456, 0.1126], ["Cl", "2i", 0.4601, 0.7892, 0.1031]], "relaxed_in": "r²SCAN+rVV10", "starting_structure": "a measured one from the Crystallography Open Database"}, "values": {"mean_charges_e": {"Pt": 0.84, "C": 0.42, "O": -1.24, "N": -1.31, "H": 0.25, "Cl": -0.78}, "charges_of_unlike_sites_e": {"C1": -0.01, "C2": -0.01, "C3": 0.0, "C4": 0.49, "C5": 0.48, "C6": 0.01, "C7": 0.49, "C8": -0.02, "C9": 0.49, "C10": 0.01, "C11": 1.58, "C12": 1.57, "N1": -1.28, "N2": -1.29, "N3": -1.32, "N4": -1.35, "H1": 0.09, "H2": 0.12, "H3": 0.15, "H4": 0.14, "H5": 0.15, "H6": 0.15, "H7": 0.15, "H8": 0.1, "H9": 0.46, "H10": 0.5, "H11": 0.51, "H12": 0.49}, "mean_basin_volumes_Å3": {"Pt": 19.6, "C": 9.5, "O": 17.8, "N": 14.4, "H": 4.6, "Cl": 35.5}}, "ground_state": {"method": "r²SCAN+rVV10", "program": "our DFT code", "energy_above_hull_meV_per_atom": 191, "magnetic_order": "none"}, "notes_on_the_results": {"notes": ["The basins leave out 4% of the cell, where the density is under 0.001 electrons per bohr³."]}, "run_times": {"this_property": ["Our DFT code, r²SCAN+rVV10 single point with Bader charges (63 atoms, 64 k-points): 49 s on 16 vCPUs (Intel Xeon)."]}}